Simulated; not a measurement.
{"material": "amorphous SiO₂/largely crystalline HfO₂ with an oxide layer of 50% Al and 50% B", "family": "dipole layers between amorphous silica and largely crystalline hafnia", "design": {"dopant": "Al", "codopant": "B", "share": 50}, "added_cations_1e14_per_cm2": {"Al": 3.63, "B": 3.63}, "method": "Learned potentials made this structure. NEP89 quenched the two films, and PET-MAD relaxed them, and then, with every mass set to 25 u, melted the middle of the stack at 5000 K, held it at 3200 K for 4.5 ps, cooled it to 1400 K in 9 ps and then to 100 K, and relaxed it. r²SCAN at 500 eV (PAW, Γ point, dipole correction) then relaxed it for up to 12 steps, towards 0.12 eV/Å. Atoms tagged 0 stayed where the potentials put them, and those tagged 2 moved as one body. The undoped stacks' and crystalline oxides' values were calculated beforehand in the DFT code, with the same PAW files. A threshold shift is the vacuum step of a blank, which is the same stack with a layer of HfO₂, less this stack's.", "check_against_measurements": "This method missed its check: for six elements, differences between mean shifts were 0.32 V off, where 0.25 was allowed and predicting no change gives 0.44. That supports a large change's direction, and not its size. The other quantities are unchecked. Measured with Al alone, in other stacks: +40 mV for each 10¹⁴/cm² (Suarez-Segovia et al., IEEE Electron Device Letters), and +0.12 V for 0.56 nm of its oxide (Zheng et al., IEEE Transactions on Electron Devices, 2022). No measured shift was compared for B.", "limits": "There is no silicon channel, gate metal or fixed charge, and the layer was put at the interface by hand. The potentials have no explicit long-range electrostatics. PET-MAD's energies favour large dipoles more than r²SCAN's do, so it probably exaggerates differences between layers. The slab's free faces can set its gap. The melt's height is fixed by an assumed volume for each oxide, which the added thickness mostly repeats.", "note": "This is one small glass. Its step scatters from glass to glass by 0.6 to 1.2 V, depending on the layer, so only the mean of many is a prediction. A state's shares are as the DFT code divides it among the atoms, and another division would give other shares.", "zero_of_the_shifts": "The blank only adds HfO₂ to HfO₂, which should shift nothing, yet its vacuum step lies 0.26 ± 0.05 V from that of the stack with no layer, for an unknown cause. So the zero of these shifts is unsure by about that much, and those from the blank were mostly more negative than the measured ones.", "threshold_shift_of_all_cells_V": {"mean": 0.003, "standard_error": 0.094, "cells": 128, "mean_from_the_stack_with_no_layer": 0.268}, "r2SCAN": {"vacuum_step_hafnia_less_silica_eV": -0.563, "slab_gap_eV": 4.2, "highest_filled_state_shares": {"Si": 0.0, "O": 0.95, "Hf": 0.05, "B": 0.0, "Al": 0.0}, "lowest_empty_state_shares": {"Si": 0.0, "O": 0.45, "Hf": 0.54, "B": 0.0, "Al": 0.0}, "threshold_shift_V": 0.166, "largest_force_left_eV_per_angstrom": 0.073, "dopants": {"Al": {"effective_coordination_number": 4.23, "oxygen_bond_angstrom": 1.794, "share_of_its_oxygens_on_Si": 0.29, "share_of_its_oxygens_on_Hf": 0.57}, "B": {"effective_coordination_number": 2.93, "oxygen_bond_angstrom": 1.367, "share_of_its_oxygens_on_Si": 0.1, "share_of_its_oxygens_on_Hf": 0.5}}, "Si_O_Si_bridges": 44, "oxygens_on_one_Si": 8, "O_O_bonds": 0}, "structure_from_the_learned_potentials": {"cell_angstrom": [10.5, 10.5, 30.0], "elements": "Si O O Si Si Si Si O O Si Si O Si O O O O O O Si O O Si O O O O Si O Si O Si O O O O O O Si O O O Si O Si O Si Si O Si O Si Si O O Si O O O O O O O Si O Si O O O O O O O O O O Hf O O O O O O Hf Hf O Hf Hf Hf Hf O Hf O O Hf Hf Hf O O O O O O Hf Hf O O O O O O O Hf O O Hf O O O O O Hf O Hf O O O O O O O Hf O Hf O Hf Hf O O O Hf O Hf Hf O B O B Al O B Al O O Al O B O O O Al O O O", "tags": "11100111110010101000110110011010100010101011100001110010100110110111010111121121121111111211121121112122112111212211122121112212122112112111221111111111111111111111", "positions_angstrom": [[0.725, 0.601, 12.752], [4.071, 4.131, 11.065], [0.598, 8.188, 11.281], [3.596, 3.694, 6.862], [5.059, 10.08, 8.682], [7.608, 4.34, 12.298], [1.781, 7.263, 11.898], [9.904, 10.263, 12.38], [0.387, 4.161, 14.462], [0.42, 9.575, 15.326], [6.963, 6.134, 8.45], [6.933, 4.547, 8.74], [9.837, 9.209, 11.161], [4.485, 0.013, 5.472], [6.124, 3.923, 12.741], [4.47, 0.942, 7.986], [1.949, 0.193, 11.755], [0.477, 1.61, 8.129], [4.698, 9.013, 7.535], [1.615, 8.083, 7.321], [3.257, 7.965, 11.886], [10.217, 5.818, 9.58], [4.222, 6.594, 6.815], [0.13, 4.468, 11.743], [7.987, 3.612, 10.913], [10.227, 4.294, 7.472], [6.672, 10.283, 8.849], [4.516, 7.368, 12.713], [3.786, 3.152, 13.588], [5.058, 1.201, 6.469], [8.69, 3.733, 13.346], [3.952, 9.093, 6.071], [9.9, 10.208, 9.885], [4.401, 7.62, 5.535], [2.312, 8.982, 6.112], [0.42, 6.954, 7.249], [1.529, 6.845, 13.448], [8.428, 6.353, 7.747], [4.218, 3.059, 9.857], [5.656, 6.439, 7.558], [9.898, 8.48, 14.741], [4.059, 3.789, 8.41], [3.463, 0.48, 11.128], [3.242, 1.833, 10.24], [7.16, 3.22, 9.598], [4.502, 2.638, 6.018], [7.608, 0.792, 7.95], [0.862, 3.185, 7.946], [8.03, 2.126, 8.821], [7.275, 7.287, 11.33], [0.895, 0.276, 14.339], [0.836, 4.956, 10.386], [9.959, 5.845, 7.988], [2.048, 3.235, 6.846], [8.448, 8.391, 11.322], [10.395, 0.1, 8.383], [6.88, 6.984, 9.8], [1.39, 3.783, 9.373], [3.802, 5.15, 6.214], [4.195, 9.93, 10.062], [4.407, 0.644, 12.398], [8.996, 0.065, 7.521], [8.514, 6.0, 15.611], [4.53, 4.235, 12.617], [0.916, 9.347, 8.122], [10.298, 3.617, 13.056], [5.752, 2.528, 9.953], [5.896, 7.79, 12.01], [6.688, 1.162, 6.634], [1.956, 5.998, 10.886], [2.917, 7.122, 7.73], [7.763, 5.952, 12.133], [4.674, 0.569, 18.009], [7.077, 2.156, 16.432], [9.417, 7.637, 20.788], [6.974, 0.436, 24.528], [0.54, 4.826, 18.427], [1.729, 1.129, 20.15], [8.903, 6.212, 22.888], [4.206, 0.464, 20.498], [3.013, 4.976, 15.555], [10.168, 4.172, 22.147], [6.939, 4.148, 20.326], [0.591, 0.473, 18.41], [2.042, 6.78, 15.369], [9.809, 1.881, 19.26], [3.402, 1.813, 18.97], [5.953, 6.75, 19.487], [0.316, 2.639, 20.94], [5.501, 6.012, 23.398], [1.098, 6.552, 19.383], [5.916, 2.544, 21.406], [6.757, 8.022, 14.685], [3.814, 9.604, 23.356], [5.93, 10.307, 19.601], [0.083, 6.062, 21.5], [7.84, 7.79, 22.182], [4.312, 3.085, 20.196], [2.133, 1.325, 17.36], [4.193, 5.791, 19.185], [6.886, 5.014, 24.372], [3.617, 3.367, 17.539], [0.606, 7.713, 22.652], [5.734, 10.055, 23.337], [2.889, 7.638, 18.988], [10.381, 10.244, 16.717], [7.647, 2.879, 22.438], [6.237, 6.546, 21.521], [6.727, 1.735, 19.592], [3.312, 8.017, 20.87], [2.225, 2.676, 22.273], [7.971, 6.535, 18.761], [2.978, 0.747, 22.1], [6.299, 8.083, 23.508], [2.287, 9.432, 18.282], [8.68, 8.408, 18.975], [0.566, 6.133, 16.531], [6.619, 0.468, 21.72], [4.859, 4.299, 22.374], [10.248, 9.585, 19.617], [3.747, 6.744, 23.9], [3.126, 4.222, 21.392], [7.177, 8.665, 20.302], [3.457, 10.119, 16.611], [8.782, 9.47, 22.799], [10.126, 1.004, 22.243], [6.039, 6.412, 17.27], [9.138, 2.6, 24.477], [4.412, 7.943, 14.241], [2.074, 5.838, 21.865], [4.694, 1.49, 22.924], [2.527, 3.009, 15.868], [5.012, 8.438, 19.009], [8.416, 1.128, 23.358], [3.28, 6.984, 17.04], [10.428, 9.468, 21.681], [8.54, 4.255, 23.573], [9.73, 4.371, 19.859], [1.725, 3.743, 19.788], [8.31, 8.467, 16.88], [2.697, 7.871, 22.656], [1.692, 9.802, 22.404], [8.026, 3.242, 19.056], [4.436, 5.234, 17.07], [1.896, 8.872, 15.652], [7.785, 9.763, 16.916], [6.703, 4.056, 17.662], [5.505, 8.398, 15.006], [4.557, 1.539, 13.853], [5.482, 3.928, 15.721], [6.376, 3.332, 16.497], [9.998, 4.856, 15.839], [3.477, 1.176, 15.254], [9.125, 4.455, 17.413], [7.665, 5.638, 17.19], [0.424, 2.176, 12.729], [6.904, 1.128, 15.509], [7.62, 10.473, 15.798], [6.151, 1.228, 14.438], [4.319, 5.784, 12.984], [8.381, 7.743, 15.218], [0.892, 3.578, 16.861], [5.11, 9.22, 16.024], [7.586, 10.112, 18.235]]}, "structure_after_r2SCAN": {"cell_angstrom": [10.5, 10.5, 30.0], "elements": "Si O O Si Si Si Si O O Si Si O Si O O O O O O Si O O Si O O O O Si O Si O Si O O O O O O Si O O O Si O Si O Si Si O Si O Si Si O O Si O O O O O O O Si O Si O O O O O O O O O O Hf O O O O O O Hf Hf O Hf Hf Hf Hf O Hf O O Hf Hf Hf O O O O O O Hf Hf O O O O O O O Hf O O Hf O O O O O Hf O Hf O O O O O O O Hf O Hf O Hf Hf O O O Hf O Hf Hf O B O B Al O B Al O O Al O B O O O Al O O O", "tags": "11100111110010101000110110011010100010101011100001110010100110110111010111121121121111111211121121112122112111212211122121112212122112112111221111111111111111111111", "positions_angstrom": [[0.902, 0.716, 12.787], [4.14, 4.186, 11.072], [0.824, 8.275, 11.312], [3.596, 3.694, 6.862], [5.059, 10.08, 8.682], [7.797, 4.387, 12.241], [2.016, 7.327, 11.883], [10.112, 10.311, 12.438], [0.621, 4.299, 14.41], [0.904, 9.785, 15.387], [6.963, 6.134, 8.45], [6.933, 4.547, 8.74], [10.042, 9.271, 11.202], [4.485, 0.013, 5.472], [6.301, 3.945, 12.625], [4.47, 0.942, 7.986], [2.129, 0.256, 11.825], [0.477, 1.61, 8.129], [4.698, 9.013, 7.535], [1.615, 8.083, 7.321], [3.498, 8.034, 11.847], [10.285, 5.864, 9.568], [4.222, 6.594, 6.815], [0.267, 4.584, 11.745], [8.145, 3.654, 10.848], [10.227, 4.294, 7.472], [6.672, 10.283, 8.849], [4.784, 7.487, 12.66], [4.068, 3.308, 13.648], [5.058, 1.201, 6.469], [8.856, 3.812, 13.317], [3.952, 9.093, 6.071], [10.003, 10.268, 9.923], [4.401, 7.62, 5.535], [2.312, 8.982, 6.112], [0.42, 6.954, 7.249], [1.881, 6.949, 13.462], [8.428, 6.353, 7.747], [4.276, 3.105, 9.866], [5.656, 6.439, 7.558], [10.392, 8.697, 14.787], [4.059, 3.789, 8.41], [3.6, 0.558, 11.152], [3.305, 1.884, 10.25], [7.214, 3.24, 9.611], [4.502, 2.638, 6.018], [7.608, 0.792, 7.95], [0.862, 3.185, 7.946], [8.03, 2.126, 8.821], [7.47, 7.345, 11.285], [1.197, 0.509, 14.368], [0.932, 5.028, 10.361], [9.959, 5.845, 7.988], [2.048, 3.235, 6.846], [8.682, 8.398, 11.297], [10.395, 0.1, 8.383], [6.965, 7.008, 9.791], [1.39, 3.783, 9.373], [3.802, 5.15, 6.214], [4.245, 9.968, 10.084], [4.621, 0.795, 12.356], [8.996, 0.065, 7.521], [9.06, 6.28, 15.586], [4.735, 4.345, 12.568], [0.916, 9.347, 8.122], [10.468, 3.723, 13.059], [5.804, 2.568, 9.992], [6.144, 7.961, 11.97], [6.688, 1.162, 6.634], [2.082, 6.069, 10.836], [2.917, 7.122, 7.73], [7.91, 5.998, 12.082], [5.314, 0.872, 17.94], [7.676, 2.488, 16.176], [10.099, 7.978, 20.716], [7.681, 0.799, 24.476], [1.22, 5.149, 18.362], [2.417, 1.465, 20.113], [9.611, 6.575, 22.835], [4.914, 0.817, 20.448], [3.592, 5.268, 15.536], [10.875, 4.535, 22.094], [7.611, 4.535, 20.256], [1.224, 0.824, 18.408], [2.651, 7.07, 15.312], [10.49, 2.257, 19.242], [4.075, 2.146, 18.925], [6.63, 7.09, 19.452], [1.027, 2.997, 20.922], [6.208, 6.376, 23.345], [1.786, 6.883, 19.327], [6.608, 2.9, 21.362], [7.198, 8.17, 14.573], [4.521, 9.967, 23.303], [6.621, 10.659, 19.532], [0.78, 6.421, 21.438], [8.547, 8.153, 22.129], [5.004, 3.407, 20.152], [2.758, 1.636, 17.359], [4.853, 6.111, 19.191], [7.593, 5.377, 24.319], [4.289, 3.66, 17.49], [1.313, 8.076, 22.599], [6.441, 10.418, 23.285], [3.56, 7.956, 18.967], [10.92, 10.411, 16.824], [8.355, 3.242, 22.386], [6.957, 6.909, 21.475], [7.422, 2.092, 19.544], [4.058, 8.347, 20.833], [2.933, 3.038, 22.22], [8.643, 6.898, 18.706], [3.685, 1.11, 22.048], [7.006, 8.446, 23.455], [2.907, 9.74, 18.292], [9.348, 8.785, 18.882], [1.175, 6.416, 16.466], [7.326, 0.831, 21.668], [5.567, 4.662, 22.322], [10.858, 9.979, 19.622], [4.454, 7.107, 23.847], [3.842, 4.592, 21.322], [7.875, 9.036, 20.23], [4.043, 10.38, 16.617], [9.489, 9.833, 22.746], [10.833, 1.367, 22.19], [6.662, 6.683, 17.281], [9.846, 2.962, 24.425], [4.793, 8.008, 14.225], [2.782, 6.201, 21.813], [5.401, 1.853, 22.872], [3.161, 3.282, 15.845], [5.693, 8.773, 18.935], [9.123, 1.491, 23.306], [3.878, 7.283, 17.032], [11.13, 9.819, 21.65], [9.247, 4.618, 23.52], [10.438, 4.75, 19.824], [2.434, 4.078, 19.718], [8.74, 8.762, 16.803], [3.404, 8.234, 22.603], [2.4, 10.165, 22.351], [8.71, 3.606, 19.021], [5.044, 5.544, 17.056], [2.422, 9.154, 15.635], [8.307, 10.082, 16.816], [7.39, 4.313, 17.558], [5.951, 8.548, 14.906], [4.939, 1.686, 13.782], [6.086, 4.312, 15.651], [7.008, 3.668, 16.359], [10.552, 5.169, 15.803], [3.966, 1.368, 15.241], [9.776, 4.79, 17.413], [8.289, 5.942, 17.182], [0.538, 2.271, 12.679], [7.388, 1.418, 15.343], [8.077, 10.746, 15.675], [6.561, 1.461, 14.316], [4.608, 5.902, 12.892], [8.83, 7.998, 15.17], [1.536, 3.88, 16.799], [5.583, 9.421, 15.878], [8.223, 10.494, 18.131]]}, "run_times": ["melt and quench of 2 cells with the learned potential PET-MAD, 64 runs (164 atoms): 2,103 to 6,297 s each on 4 vCPUs (AMD EPYC, Intel Xeon).", "r²SCAN relaxation, 128 runs (164 atoms): 118 to 925 s each on 16 vCPUs (AMD EPYC, Intel Xeon).", "HSE06 single point, 4 runs (164 atoms): 369 to 558 s each on 16 vCPUs (AMD EPYC)."]}